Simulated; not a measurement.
{"formula": "KBeTiTe3", "space_group": "P2_1/m", "property": "relaxed structure and formation energy", "method": {"name": "r²SCAN+rVV10", "program": "dft", "known_error": "On compounds with a large volume per atom in our tests, it missed measured formation enthalpies by 0.06 eV per atom and volumes by 1.7% on average. Its competing phases and elements may have used any of our builds. Put on one zero, their energies agreed within 0.13 meV per atom in nine of ten, but about one magnetic run in fifty ended in another state."}, "notes": ["A learned potential took the relaxation's first steps, and DFT finished it. No distortion of lower symmetry was looked for, except any that an order of spins or orbitals brings, so the crystal may be unstable against one.", "The values with spin–orbit coupling rest on a further run, with no atom moved and the spins started along c. All the others leave it out.", "The hull is built from a list of measured and predicted phases of these elements, in the same method. Most of those were relaxed by a learned potential and then loosely by DFT, which in a few left the potential's cell as it was.", "In our tests the cohesive energies of 22 transition metals missed by 0.4 eV per atom on average, and a compound carries its elements' errors in proportion.", "A label such as Te1 counts that element's sites, in the structure's order.", "The formation energy is relative to bcc K, hcp Be, ω-Ti (lower in r²SCAN+rVV10 than its usual form) and trigonal Te.", "Our list of phases has no other structure of this formula, so none was compared.", "r²SCAN+rVV10 can give a metal moments that are too large, or that the real one lacks, and can choose the wrong order."], "caution": "Some of these results are doubtful; see the notes after them.", "structure": {"cell": {"a": 9.495, "b": 4.005, "c": 9.757, "beta": 111.46}, "sites": [["K", "2e", 0.1879, 0.25, 0.2341], ["Be", "2e", 0.0771, 0.25, 0.5946], ["Ti", "2e", 0.6408, 0.25, 0.1236], ["Te", "2e", 0.138, 0.25, 0.8586], ["Te", "2e", 0.5369, 0.25, 0.8222], ["Te", "2e", 0.7961, 0.25, 0.4602]], "relaxed_in": "r²SCAN+rVV10", "before_relaxation": {"source": "a calculated one from the Alexandria database", "space_group": "P2_1/m", "cell": {"a": 9.723, "b": 4.012, "c": 9.973, "beta": 113.15}, "sites": [["K", "2e", 0.1888, 0.25, 0.2323], ["Be", "2e", 0.0769, 0.25, 0.5925], ["Ti", "2e", 0.6399, 0.25, 0.1251], ["Te", "2e", 0.1415, 0.25, 0.8546], ["Te", "2e", 0.5363, 0.25, 0.8257], ["Te", "2e", 0.7974, 0.25, 0.4582]]}}, "values": {"formation_energy_eV_per_atom": -0.833, "energy_above_hull_meV_per_atom": 20, "cohesive_energy_eV_per_atom": 3.71, "band_gap_eV": 0.0, "states_at_fermi_level_per_eV_per_atom": 0.12, "unenhanced_sommerfeld_coefficient_mJ_per_K2_per_mol_of_atoms": 0.28, "density_g_per_cm3": 4.6, "volume_Å3_per_atom": 28.78, "magnetic_order": "ferromagnetic", "kind_of_order_is_decided_in_this_method": false, "net_moment_μB_per_formula_unit": 1.0, "formation_energy_with_spin_orbit_eV_per_atom": -0.825, "band_gap_with_spin_orbit_eV": 0.0, "states_at_fermi_level_with_spin_orbit_per_eV_per_atom": 0.11, "dimensions_of_bonding": 3, "is_polar": false, "nearest_neighbours_Å": {"Be–Te": 2.42, "Ti–Te": 2.74, "K–Te": 3.49}, "neighbours": {"K": "7 Te at 3.49 to 3.55 Å", "Be": "4 Te (1 at 2.42, 2 at 2.49 and 1 at 2.51 Å) [BeTe₄ tetrahedron, angles 106 to 113°]", "Ti": "6 Te at 2.74 to 3.07 Å [TiTe₆ octahedron, uneven bonds, angles 83 to 101°]", "Te1": "1 Be at 2.42 Å, 2 Ti at 2.86 Å and 3 K (2 at 3.51 and 1 at 3.52 Å)", "Te2": "3 Ti (1 at 2.74 and 2 at 2.79 Å) and 2 K at 3.49 Å", "Te3": "3 Be (2 at 2.49 and 1 at 2.51 Å), 1 Ti at 3.07 Å and 2 K at 3.55 Å"}, "shortest_distances_of_other_pairs_Å": {"Be–Be": 2.75, "Ti–Ti": 3.5, "Be–Ti": 3.65}, "lowest_mixture_of_other_formulas": [{"formula": "KTi5Te8", "space_group": "C2/m", "share_of_atoms": 0.363, "formation_energy_eV_per_atom": -0.934, "structure_is_by_analogy": true}, {"formula": "K4TiTe4", "space_group": "P4_2/nmc", "share_of_atoms": 0.317, "formation_energy_eV_per_atom": -1.169, "structure_is_by_analogy": true}, {"formula": "BeTe", "space_group": "F-43m", "share_of_atoms": 0.303, "formation_energy_eV_per_atom": -0.461, "structure_is_from": "the Materials Project"}, {"formula": "Ti2Be17", "space_group": "R-3m", "share_of_atoms": 0.017, "formation_energy_eV_per_atom": -0.21, "structure_is_from": "the Materials Project"}], "energy_above_that_mixture_meV_per_atom": 20}, "notes_on_the_results": {"notes": ["The states at the Fermi level are averaged over about 0.1 eV. Its bands overlap so little that this average may be what gives it most of them, so they and the Sommerfeld coefficient are only rough.", "Through its 4 Te, Be shares edges with 2 Be and 2 Ti, and corners with 2 Be (Be–Te–Be 107°) and 1 Ti. Through its 6 Te, Ti shares edges with 2 Be and 4 Ti, and a corner with 1 Be. That count leaves out K.", "The magnetic order is undecided, since the lowest states are too close to rank with confidence.", "It has no gap, as the valence and conduction bands overlap, by at least 0.07 eV.", "With spin–orbit coupling it has no gap, as the valence and conduction bands, of both spins together, overlap by at least 0.05 eV. Without it there is none, as they overlap by at least 0.07 eV. The two overlaps come from different k-points, so a change in them needn't all be the coupling's.", "Its bands, in r²SCAN+rVV10, touch or overlap only slightly, and that functional can close a real gap."]}, "run_times": {"relaxation_and_ground_state": ["The learned potential PET-MAD, first guess at the structure, which DFT may not use (12 atoms): 17 s on 4 vCPUs (Intel Xeon).", "r²SCAN+rVV10 single point (12 atoms, 32 k-points, spin-polarised): 33 s on 4 vCPUs (Intel Xeon).", "r²SCAN+rVV10 single point, 21 runs: from 11 s (12 atoms, 100 k-points, light settings) to 2.1 min (48 atoms, 32 k-points, spin-polarised, light settings) on 16 vCPUs (Intel Xeon), summing to 15 min.", "r²SCAN+rVV10 relaxation (12 atoms, 120 k-points, spin-polarised, 6 steps): 38 s on 16 vCPUs (Intel Xeon).", "r²SCAN+rVV10 single point with band energies, 4 runs (12 atoms, 280 k-points, spin-polarised): from 38 s (bands at 15 k-points) to 59 s (bands at 1 k-point) on 16 vCPUs (Intel Xeon), summing to 3.2 min.", "r²SCAN+rVV10 single point with density of states (12 atoms, 63 k-points, 504-point k-mesh for the density of states, spin-polarised): 29 s on 16 vCPUs (Intel Xeon).", "r²SCAN+rVV10+SOC single point with density of states (12 atoms, 63 k-points, 504-point k-mesh for the density of states): 1.8 min on 16 vCPUs (Intel Xeon).", "r²SCAN+rVV10+SOC single point with band energies (12 atoms, 63 k-points, bands at 16 k-points): 47 s on 16 vCPUs (Intel Xeon).", "Together these used 5.8 vCPU-hours."]}}